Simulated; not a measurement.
{"formula": "BaPdPtBi2", "space_group": "P2_1/m", "property": "Bader charges", "method": {"name": "r²SCAN+rVV10, with Bader's analysis of the density", "program": "our DFT code", "known_error": "In our tests on over 100 crystals, our DFT code's and VASP's mean charges of an element differed by 0.01 e in the median, and by about 0.3 e at most, in perchlorates, where our DFT code's match a calculation with all the electrons."}, "notes": ["Sites are numbered by element in the order of the structure's list, and are given only where an element's atoms differ by 0.05 e or more.", "A Bader charge is not an oxidation state: in a salt it's usually smaller, and in an alloy it also counts how the atoms share the space.", "Our own script averages the atoms' charges, and gives any maximum of the density on a bond between two like atoms of a non-metal or metalloid to those atoms.", "Electrons between the atoms, as in an electride, count as an atom's unless the density has a maximum there.", "The values leave out spin–orbit coupling."], "structure": {"cell": {"a": 5.007, "b": 4.834, "c": 10.748, "beta": 92.08}, "sites": [["Ba", "2e", 0.2382, 0.25, 0.2421], ["Pd", "2e", 0.2564, 0.25, 0.6256], ["Pt", "2e", 0.8225, 0.25, 0.0015], ["Bi", "2e", 0.3057, 0.25, 0.8841], ["Bi", "2e", 0.7498, 0.25, 0.503]], "relaxed_in": "r²SCAN+rVV10", "starting_structure": "a calculated one, made by putting other elements into a structure from the Materials Project or the Crystallography Open Database and relaxing it with the learned potential PET-OMat"}, "values": {"mean_charges_e": {"Ba": 1.3, "Pd": -0.68, "Pt": -0.87, "Bi": 0.13}, "charges_of_unlike_sites_e": {"Bi1": 0.26, "Bi2": -0.01}, "mean_basin_volumes_Å3": {"Ba": 26.6, "Pd": 23.9, "Pt": 25.0, "Bi": 27.2}}, "ground_state": {"method": "r²SCAN+rVV10", "program": "our DFT code", "energy_above_hull_meV_per_atom": 23, "magnetic_order": "none"}, "notes_on_the_results": {"notes": ["The remaining notes are on the crystal's structure and ground state.", "The crystal lies 23 meV per atom above another structure of this formula, one from OQMD in space group P2_1/m too but with its atoms arranged differently."]}, "run_times": {"this_property": ["Our DFT code, r²SCAN+rVV10 single point with Bader charges (10 atoms, 360 k-points): 21 s on 16 vCPUs (AMD EPYC)."]}}